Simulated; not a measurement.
{"formula": "Sc2In4O9", "space_group": "P-3c1", "property": "point defect", "of": {"defect": "In on Sc's site"}, "method": {"name": "r²SCAN supercell at one k-point, searched from several starting structures in PBEsol, corrected for its size, and set against HSE06's band edges", "program": "VASP 6.6.1, with our DFT code for the band edges and the permittivity, and pydefect 0.10.1 for the correction", "known_error": "This sort of defect wasn't checked systematically, but donors' levels deeper than 0.1 eV were 0.4 eV from measured ones on average, and anion vacancies' 0.6 eV; formation energies were 0.5 eV off for Schottky and Frenkel pairs, nearly all in halides, and a like calculation of neutral oxygen vacancies was 0.8 eV off."}, "notes": ["Charges from +2 to −2 were calculated, in a supercell of 120 atoms whose images lie 10.9 Å apart. There, at one mean-value k-point, away from Γ, VASP relaxed 16 defect structures with PBEsol, and then, with r²SCAN, the best at each charge that the defect held. A relaxation stops, often at its first step in the second functional, once it is predicted to gain under 4 meV more in the first or 8 meV in the second, and that gain is counted. One that runs out of steps may have up to 50 meV left. The size correction (after Kumagai and Oba) uses a static permittivity of 13.3 to 15.8 by axis.", "An electron that might trap itself beside it wasn't sought. Only the nearest neighbours are listed, so longer bonds may be left out. HSE06 often makes so wide a gap too narrow, by a few tenths of an eV or, in the widest, by over 2 eV, so levels may lie further from one edge or both than is given, and one just inside the true gap may be missed. The edges' error also passes into the formation energies of charged states, and of those with a shallow or localised carrier.", "The remaining notes are on the crystal's structure and ground state.", "The gap in r²SCAN is typically 20 to 30% too narrow, by our tests."], "caution": "Some of these results are doubtful; see the notes after them.", "values": {"host_band_gap_eV": 4.01, "stable_charges": [0], "transition_levels": [], "formation_energy_with_fermi_level_at_valence_band_top_eV": {"0": -0.07}, "formation_energy_with_fermi_level_in_mid_gap_eV": -0.07, "growth_for_these_energies": {"favours_the_defect": "most", "chemical_potentials_from_elements_at_0_K_eV": {"In": 0.0, "Sc": -5.02}, "in_equilibrium_with": ["the phases into which the crystal would decompose, in its place", "solid In₂O₃ from the Materials Project", "solid Sc₂O₃ from the Materials Project"]}}, "structure": {"cell": {"a": 5.441, "c": 14.524}, "sites": [["Sc", "4c", 0, 0, 0.1448], ["In", "4d", "1/3", "2/3", 0.0233], ["In", "4d", "1/3", "2/3", 0.3096], ["O", "6f", 0.2903, 0, 0.25], ["O", "12g", 0.0359, 0.3604, 0.9161]], "relaxed_in": "r²SCAN", "starting_structure": "a calculated one from the Alexandria database"}, "ground_state": {"method": "r²SCAN", "program": "our DFT code", "energy_above_hull_meV_per_atom": 41, "magnetic_order": "none"}, "notes_on_the_results": {"notes": ["Aligned by the mean electrostatic potential, HSE06's valence-band top lies 0.71 eV below r²SCAN's, and its conduction-band bottom 0.23 eV above r²SCAN's, whose gap is 3.07 eV with the supercell's settings. Unless it is said below, a deep level stays put while those edges move, so its depth changes by that edge's shift.", "At a charge of 0, it has 6 O at 2.11 to 2.25 Å, where Sc had 6 O at 2.07 to 2.20 Å. At a charge of +1 the defect has the localised hole. 64% of its orbital is on one O. The O's 3 bonds to In, of 2.12 to 2.25 Å, lengthen by between 0.05 and 0.20 Å, and its bond to Sc, of 2.21 Å, lengthens by 0.08 Å.", "These energies put the crystal 41 meV per atom above its competing phases of other formulas, so it is taken as level with them, which narrows the chemical potentials' range or fixes them.", "The following capture's numbers are only for information, and aren't settled, since the energy of one of its two charges isn't. At a charge of +1 the defect can capture an electron from the conduction-band bottom, which frees 3.71 eV. The atoms then move, by 2.4 amu^½ Å in mass-weighted distance, and give 0.83 eV to phonons, so the emission peaks at 2.87 eV. Of that relaxation, 0.25 eV is the correction for the cell's size, mostly for the ions' polarisation beyond it. The motion and its forces are only those within the cell. By the forces that set off that motion, the phonons' mean energy is 50 meV, and so the Huang–Rhys factor is 17. That makes the band 0.48 eV wide at half its height in the cold, and 0.56 eV at 300 K. The two states' parabolas cross 2.5 eV up, which is the classical barrier to capture without light. Any error in HSE06's gap passes into these energies.", "A hole traps itself beside it by 0.30 eV, and in the perfect crystal by 0.29 eV, so the defect hardly binds it, and the energy and levels at a charge of +1 aren't counted.", "These numbers aren't settled, and are only for information. With the Fermi level at the valence-band top, the formation energy came out at 1.09 eV at a charge of +2 and −0.38 eV at +1. A localised carrier's energy is from an orbital of the distorted cell without it, and moves with its band edge from r²SCAN to HSE06. Counted from the valence-band top, the runs put the level (+1/0) at 0.30 eV.", "O₂ is taken as no richer than at 1000 K and 1 bar, and all else is at 0 K. When neutral it costs about nothing, so it mixes freely with the host."]}, "run_times": {"this_property": ["Our DFT code, r²SCAN single point (30 atoms, 36 k-points): 14 s on 4 vCPUs (Intel Xeon).", "Our DFT code, HSE06 single point with band energies (30 atoms, 36 k-points, bands at 2 k-points): 3.5 min on 16 vCPUs (Intel Xeon).", "Our DFT code, r²SCAN single point with band energies (30 atoms, 54 k-points, bands at 4 k-points): 11 s on 4 vCPUs (Intel Xeon 6975P-C).", "Our DFT code, r²SCAN DFPT Γ-point phonons, permittivity and Born charges with their ground state (30 atoms, 36 k-points, further k-points of its own for the field's response): 2.0 min on 16 vCPUs (Intel Xeon).", "pydefect, finite-size charge corrections, 19 runs: 2 to 7 s each on 4 vCPUs (AMD EPYC), summing to 55 s.", "Its runs, timed or not, include those on the perfect crystal, and any on an element, but not those behind its hull of competing phases."]}}